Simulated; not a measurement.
{"formula": "CeIr2", "space_group": "Fd-3m", "property": "relaxed structure and ground state", "method": {"name": "PBEsol", "program": "VASP 6.6.1", "in_general": "The crystal is relaxed with density functional theory in VASP, a plane-wave PAW code, using PBEsol, a GGA functional, with spin. DFT starts from a learned potential's guess (PET-MAD or PET-OMat) where that lies near the starting structure, and from the starting structure too where the guess goes far. A few collinear magnetic orders are tried wherever a moment survives, and the relaxation keeps the starting symmetry unless such an order lowers it. All this is at 0 K, for perfectly ordered crystals, without zero-point energy, spin–orbit coupling, a Hubbard U or long-range dispersion forces. VASP gives the energies, forces and stresses, and our own optimiser moves the atoms and the cell, with the stress corrected for the finite cutoff."}, "notes": ["Ce's 4f electrons are in the valence. Functionals often place such levels poorly, and we haven't tested PBEsol on them."], "values": {"volume_Å3_per_atom": 17.77, "density_g_per_cm3": 16.34, "formation_energy_eV_per_atom": -0.723, "band_gap_eV": 0.0, "magnetic_order": "none"}, "structure": {"origin_choice": 2, "cell": {"a": 7.527}, "sites": [["Ce", "8a", 0.125, 0.125, 0.125], ["Ir", "16d", 0.5, 0.5, 0.5]], "relaxed_in": "PBEsol", "starting_structure": "a calculated one from the Materials Project", "before_relaxation": {"space_group": "Fd-3m", "origin_choice": 2, "cell": {"a": 7.595}, "sites": [["Ce", "8a", 0.125, 0.125, 0.125], ["Ir", "16d", 0.5, 0.5, 0.5]]}}, "notes_on_the_results": {"notes": ["Relaxed CeIr₂: space group Fd-3m, 6 atoms in the primitive cell, 17.77 Å³ per atom, 16.34 g/cm³", "Neighbours: Ce has 12 Ir at 3.12 Å and 4 Ce at 3.26 Å. Ir has 6 Ir at 2.66 Å and 6 Ce at 3.12 Å [icosahedron].", "Formation energy: −0.723 eV per atom, from fcc Ce (space group Fm-3m) and fcc Ir (space group Fm-3m).", "Magnetism: no moments. No lower state came from starting with parallel or opposed spins.", "Band gap (PBEsol): none, so it is a metal. The density of states at the Fermi level, averaged over about 0.1 eV, is 1.72 per eV per atom."]}, "run_times": {"this_calculation": ["VASP, PBEsol single point, 8 runs: from 43 s (6 atoms, 6×6×6 k-mesh, light settings) to 4.4 min (12 atoms, 108 k-points, spin-polarised, light settings) on 16 vCPUs, summing to 15 min.", "The learned potential PET-OMat, finite-difference Hessian to precondition DFT's relaxation (6 atoms): 15 s on 4 vCPUs (Intel Xeon).", "VASP, PBEsol relaxation (6 atoms, 6×6×6 k-mesh, 3 steps): 57 s on 16 vCPUs (AMD EPYC).", "VASP, PBEsol single point with band energies (6 atoms, 432 k-points, bands at 45 k-points): 57 s on 16 vCPUs (Intel Xeon).", "Together these used 4.4 vCPU-hours."]}}